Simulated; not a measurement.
{"formula": "Sr2TmRuO6", "space_group": "P2_1/c", "property": "Mössbauer parameters", "of": {"nucleus": "99Ru"}, "method": {"name": "r²SCAN", "program": "our DFT code", "known_error": "In our tests its isomer shifts missed 11 measured ones by 0.06 mm/s on average, of a range of 1.9."}, "notes": ["The parameters are for atoms at rest. Velocities are for the γ ray of 89.4 keV. The coupling is eQVzz, for the excited level's tabulated quadrupole moment Q of +231 mb (Stone, IAEA, INDC(NDS)-0833, 2021).", "The hyperfine field rests on the calculated magnetic order, leaves out its orbital and dipolar parts, which can be as large, and isn't given as a value. In our tests on two oxides, with parallel spins, it was 0.9 and 2.9 times the measured one.", "The isomer shift is against Ru metal, from the density at the nucleus by a straight line that is fitted to the measured shifts of 11 sites. Four of those are complex ions, which we calculated in salts of our own choice. We haven't compared this nucleus's calculated couplings with measured ones. Any hyperfine field from the 4f moments of Tm is left out.", "The gradients are those of the magnetic state, whose order, uneven filling of the orbitals or slight distortion can give a site a gradient or an asymmetry that the structure's symmetry forbids.", "The gradient at Ru depends on how its open d shell is filled, which spin–orbit coupling, left out here, can change. In our tests on four salts of Fe with nearly degenerate d orbitals, the splittings were mostly 1.6 to 3 times too large.", "Where the asymmetry is near 1, the signs and Vzz's axis say little.", "The remaining notes are on the crystal's structure and ground state.", "Tm is calculated as trivalent, with its 4f electrons held in the core, so their moment and levels are left out. Its PAW file is pslibrary's, regenerated with an added f projector that was set by agreement with VASP.", "Tm's empty 4f level may really lie below the conduction band, and narrow the gap.", "r²SCAN can choose the wrong magnetic order, or give one to a crystal that really has none."], "caution": "The crystal's structure or ground state is in some doubt; see the notes after the results.", "structure": {"cell": {"a": 5.738, "b": 5.754, "c": 9.916, "beta": 125.09}, "sites": [["Sr", "4e", 0.2568, 0.0283, 0.7508], ["Tm", "2a", 0, 0, 0], ["Ru", "2d", 0.5, 0, 0.5], ["O", "4e", 0.1979, 0.0135, 0.2642], ["O", "4e", 0.2677, 0.7055, 0.0346], ["O", "4e", 0.3321, 0.2313, 0.0355]], "relaxed_in": "r²SCAN", "starting_structure": "a calculated one from the Materials Project"}, "values": {"sites": {"Ru": {"isomer_shift_mm_per_s": 0.09, "quadrupole_coupling_mm_per_s": 0.03, "Vzz_1e21_V_per_m2": 0.4, "asymmetry": 0.98, "contact_hyperfine_field_T": null}}}, "ground_state": {"method": "r²SCAN", "program": "our DFT code", "energy_above_hull_meV_per_atom": 0, "magnetic_order_without_4f_moments": "antiferromagnetic"}, "notes_on_the_results": {"notes": ["At Ru the asymmetry is so near 1 that the quadrupole coupling and Vzz have no sign.", "At Ru the calculation gives a contact hyperfine field of size 49.9 T.", "By Löwdin's projections, Ru's d orbitals hold 5.93 electrons, and dxy + dx²−y² − (dxz + dyz)/2 − dz² is 0.00, with z along the axis of Vzz. These counts move charge from anions to cations, so they compare only between sites with like neighbours, and to about 0.03 electron. A positive imbalance makes Vzz more positive, but uneven p orbitals, which aren't counted, often outweigh it.", "The remaining notes are on the crystal's structure and ground state.", "Without a U, the gap in r²SCAN of a compound with moments on an open d shell can be several times too narrow.", "The ground state leaves out spin–orbit coupling, which is strong on Ru, and can change or remove the moments, and with them the order and any gap."]}, "run_times": {"this_property": ["Our DFT code, r²SCAN single point with electric field gradients (20 atoms, 150 k-points, spin-polarised): 39 s on 16 vCPUs (AMD EPYC).", "Our DFT code, r²SCAN single point (20 atoms, 150 k-points, spin-polarised): 49 s on 16 vCPUs (AMD EPYC).", "Together these used 23 vCPU-minutes."]}}